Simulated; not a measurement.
{"reaction": "[Ge(H₃SiO₄)₂(OH)₂] + 2 H₂O ⇌ [Ge(H₃SiO₄)₂(OH)₃(H₂O)]⁻ + H⁺", "what": "Loss of a proton from Ge(IV) with 2 × silicate, at a net charge of 0", "ligand": {"name": "silicate", "as_a_neutral_molecule": "H₄SiO₄", "SMILES_without_its_movable_protons,_and_with_its_donors_numbered": "[O-:1][Si]([O-:2])([O-:3])[O-:4]"}, "about": "An equilibrium in water at 25 °C and infinite dilution, of the sort that decides what wet etches, cleans and polishes dissolve and keep in solution. A complex here has one central atom, and is given in its lowest form found, with whatever number of bound waters that has. Ions and ligands are crossed to fill series, so many of these species would really precipitate, polymerise or react further, or form too slowly to be seen, and none of that is considered.", "series": ["Loss of a proton from M(IV) with 2 × silicate, at a net charge of 0", "Loss of a proton from Ge(IV) with 2 × L, at a net charge of 0", "Loss of a proton from Ge(IV) with n × silicate, at a net charge of 0", "Loss of a proton from Ge(IV) with 2 × silicate, at a net charge of q"], "method": {"solvent": "There are two models of the water, both inside a continuum. The fuller one gives each solute 12 explicit outer waters, beyond any that are bound to its centre. The other has no outer waters. The continuum has no hydrogen bonds, and hydrates small or highly charged ions too weakly, so without outer waters a reaction that neutralises charge is often too favourable by many powers of ten.", "structures": "The learned potential OrbMol-v2, with a cheap continuum and corrections from DFT, searched the number of bound waters, the donors, the protons' places, the shape and the conformation. The lowest forms were then relaxed in B3LYP-D4 by PySCF, in C-PCM water with SMD's radii, with def2-SVP on H to F, def2-TZVP on heavier atoms (less the main groups' f functions), and diffuse functions on N, chalcogens and halogens. They were ranked by their free energy in ωB97M-V, the main method, less 8 kJ/mol for each bound water, which is our estimate of its gain from outer waters. The lowest was given outer waters, as were any close second and any likely form with one or two more bound waters, which may last only among outer ones. The lowest of those was then taken, by that method and the potential's vibrations, or by DFT's own where those were in doubt. It's used in every method. The model with no outer waters uses the form from which that cluster was begun, which needn't be its own lowest. Except under its clusters, a species is described below as it is with no outer waters.", "outer_waters": "The learned potential searched about 250 arrangements of the outer waters on that form, and B3LYP-D4 relaxed the whole of the likeliest cluster in which the solute keeps its protons and ligands. Its vibrations are from one-sided differences of DFT's forces, less the potential's estimate of their anharmonic error. A solute X has the chemical potential of X(H₂O)₁₂, less that of (H₂O)₁₂ at a twelfth of the liquid's concentration. One minimum so stands for the liquid's many arrangements. Bound waters may come off as it relaxes, which leaves more than 12 outer ones, and those further ones are subtracted at water's own chemical potential. The solute's conformation isn't searched again among the waters, so it may keep an inner hydrogen bond that they would really open. A free ligand, or an ion with only water's ligands, usually has the mean of two or three independent searches. Any CCSD(T) value with outer waters is ωB97M-V's, plus what CCSD(T) changes in the reaction without them, in which each proton is for this counted as H₃O⁺ less H₂O. There is none if a species has another form among the waters.", "free_energies": "All methods share the terms for nuclear motion: a rigid rotor with B3LYP-D4's unscaled harmonic vibrations, from differences of its forces, with Grimme's free-rotor entropy for modes under about 100 cm⁻¹. Small imaginary wavenumbers, which waters' nearly free turns often give, count as real. The terms include the spin's multiplicity and the symmetry number, which for a complex and its clusters is that of its donors on the nearest ideal polyhedron, halved if it's chiral and its ligand isn't. A linear complex has the whole molecule's, if that is larger. Other forms, conformers and orbital degeneracy aren't counted. Solutes are at 1 mol/L, and water is the pure liquid.", "energies": "Final energies are single points by PySCF, in the def2-TZVPD basis with density fitting, in SMD's continuum of water at 25 °C, with SMD18's radii for Br and I and at least 2 Å for each metal. Elements past Kr have def2's scalar-relativistic core potentials, and there is no other relativity, no spin–orbit coupling and no counterpoise correction. The second continuum is C-PCM, with 1.2 times the van der Waals radii (1.32 Å for H, and at least 2.4 Å for metals) and no surface tensions. The values in a vacuum are on the same structures. There most ions with two or more negative charges don't bind their last electrons, which only the basis holds in. CCSD(T) is a composite estimate of its basis limit in a vacuum, with ωB97M-V's solvation energy added: Hartree–Fock in quadruple zeta, MP2's correlation extrapolated from triple and quadruple zeta (both by PySCF), and Psi4's DLPNO-CCSD(T) less its local MP2 in triple zeta, with its normal cut-offs, but for a tight one on pairs and looser ones on triples. The bases are jun-cc-pV(n+d)Z for H, B to F and Al to Cl, cc-pwCVnZ for the d block, and aug-cc-pwCVnZ less its highest diffuse shell for the heavier p block, with core potentials from Cu on. The d block's outer cores and the heavier p block's d shells are correlated, and other cores are frozen. On 14 small reactions of ours, the local approximation was 0.014 eV (0.6% of their mean size) from canonical CCSD(T) on average, and at most 0.04 eV (3%), and bound every complex a little too weakly.", "water": "With outer waters, a water molecule's chemical potential is the step from (H₂O)₁₂ to (H₂O)₁₃, by the means of about 16 searches of each. Without them, it's that of one molecule in the continuum, at 55.34 mol/L.", "protons": "With outer waters, the proton's chemical potential is calculated, as the step from (H₂O)₁₂ to H⁺(H₂O)₁₂. Without them it isn't calculated: its hydration free energy is −1112.5 kJ/mol, which Tissandier and colleagues derived from measurements (as given by Kelly, Cramer and Truhlar, J. Phys. Chem. B 111, 408).", "properties": "Charges, spins and Wiberg's bond orders are of ωB97M-V's orbitals in SMD, in intrinsic atomic orbitals that are built on the free atoms' Hartree–Fock orbitals. The frontier levels are that calculation's too, where the lowest empty one is often a diffuse state, and the dipole is about the centre of mass.", "tests": "Of 464 species that were searched again with twice the starts, 13 came out over 14 kJ/mol lower with outer waters, which is 2.5 powers of ten in a constant, and 13 as much higher. The largest fall was 25 kJ/mol. Of 925 searches of outer waters on ions that had several, 1 ended over 25 kJ/mol above their middle one, or the lower of two. Such a stray is left out, but wouldn't be noticed in a complex with a ligand, which nearly always has only one. In 189 reactions with no outer waters, ωB97M-V/def2-QZVPPD was 2.9 kJ/mol from the main method on average (4.2% of their free energies' mean size). In 189 reactions with no outer waters, ωB97M-V by Psi4 was 0.9 kJ/mol from the main method on average (1.3% of their free energies' mean size).", "runs": "The runs below include those on rival forms, whose warnings needn't apply to the forms that are used."}, "results": [{"model": "with 12 outer waters", "equation": "[Ge(H₃SiO₄)₂(OH)₂] + 2 H₂O ⇌ [Ge(H₃SiO₄)₂(OH)₃(H₂O)]⁻ + H⁺", "known_error": "Against 183 pKa values of complexes and oxoacids that were measured, or follow from measured constants, ωB97M-V's values with 12 outer waters were 1.6 powers of ten off on average (26% of their mean size), with a mean error of −0.3. The other methods' average misses were: PBE0-D3(BJ) 2.2, r²SCAN-D4 2.6, CCSD(T) 2.1 (on 81). Between like-charged cases that differ only in the ion or the ligand, the 1548 changes were off by 55% of their measured mean size, and 90% of the 1221 of a power of ten or more had the right sign. Within one oxidation state, the 563 changes were off by 80% of their measured mean size, and 85% of the 362 of a power of ten or more had the right sign. The check of ωB97M-V, whose marks were 2 powers of ten, 50% and 85%, was missed. For the 50 with this case's charges, the mean error was −1.0, with a standard deviation of 2.2. For the 2 with this ion, the mean error was −1.4. For the 2 with this ligand, the mean error was +1.0.", "scatter": "Independent searches of one solute's outer waters scatter by about 6 kJ/mol, which here is a standard deviation of about 1.4 in the value.", "pKa": {"ωB97M-V": 6.1, "PBE0-D3(BJ)": 7.3, "r²SCAN-D4": 3.5}, "agreement": "The 3 methods agree in sign, and span 3.8, or 62% of ωB97M-V's value. They share the structures and the model of the water, whose errors aren't in that spread."}, {"model": "with no outer waters", "equation": "[Ge(H₃SiO₄)₂(OH)₂] + H₂O ⇌ [Ge(H₃SiO₄)₂(OH)₃]⁻ + H⁺", "known_error": "Against 184 pKa values of complexes and oxoacids that were measured, or follow from measured constants, ωB97M-V's values with no outer waters were 3.7 powers of ten off on average (61% of their mean size), with a mean error of −1.6. The other methods' average misses were: PBE0-D3(BJ) 3.7, r²SCAN-D4 3.6, LC-ωPBE-D3(BJ) 3.8, CCSD(T) 4.3 (on 98). Between like-charged cases that differ only in the ion or the ligand, the 1583 changes were off by 91% of their measured mean size, and 87% of the 1256 of a power of ten or more had the right sign. Within one oxidation state, the 564 changes were off by 118% of their measured mean size, and 85% of the 363 of a power of ten or more had the right sign. The check of ωB97M-V, whose marks were 2 powers of ten, 50% and 85%, was missed. For the 51 with this case's charges, the mean error was −1.4, with a standard deviation of 3.9. For the 2 with this ion, the mean error was +3.6. For the 2 with this ligand, the mean error was +2.7.", "pKa": {"ωB97M-V": 5.5, "PBE0-D3(BJ)": 8.8, "r²SCAN-D4": 5.9, "LC-ωPBE-D3(BJ)": 9.3, "CCSD(T)": 10.2}, "agreement": "The 5 methods agree in sign, and span 4.7, or 85% of ωB97M-V's value. They share the structures and the model of the water, whose errors aren't in that spread.", "in_another_continuum": {"ωB97M-V in C-PCM": 5.5}}], "free_energy's_parts_kJ_per_mol": {"ωB97M-V energy in a vacuum": 1292.2, "ωB97M-V SMD solvation": -135.7, "the protons' cited hydration": -1112.5, "B3LYP-D4 nuclear motion, with spin and symmetry": -12.5, "total with no outer waters": 31.5, "ωB97M-V change to the model with outer waters": 3.2, "total with 12 outer waters": 34.7}, "species": [{"species": "[Ge(H₃SiO₄)₂(OH)₂]", "spin": "singlet", "coordination_number": 4, "shape": "tetrahedral", "bonds_to_the_centre": [{"donor": "O of H₃SiO₄", "B3LYP-D4_lengths_Å": [1.765, 1.774], "ωB97M-V_bond_orders": [0.72, 0.71]}, {"donor": "OH", "B3LYP-D4_lengths_Å": [1.757, 1.767], "ωB97M-V_bond_orders": [0.82, 0.79]}], "ωB97M-V_charges_e": {"Ge": 1.82, "H₃SiO₄, on average": -0.47, "OH, on average": -0.44}, "the_ligands'_movable_protons_are_on": {"O": 6}, "most_positive_proton": {"on": "O", "ωB97M-V_charge_e": 0.433, "B3LYP-D4_bond_length_Å": 0.97}, "ωB97M-V_levels_eV": {"highest filled": -11.472, "lowest empty": 0.359}, "ωB97M-V_dipole_D": 7.96, "ωB97M-V_SMD_solvation_energy_kJ_per_mol": -136.2, "CCSD_T1_diagnostic": 0.0122, "B3LYP-D4_zero_point_energy_kJ_per_mol": 323.4, "symmetry_number": 2, "searched": {"relaxations by the learned potential": 308, "constitutions ranked by DFT": 19, "forms that DFT began to relax": 9}, "B3LYP-D4_harmonic_wavenumbers_cm⁻¹": "26 36 51 82 104 113 131 156 165 190 194 208 215 221 232 241 269 269 281 294 336 342 349 373 385 400 414 424 547 575 686 701 730 774 779 781 784 840 866 878 904 915 922 944 955 977 1028 1039 1051 3477 3622 3771 3788 3805 3807 3810 3811", "B3LYP-D4_atoms_Å": "Ge 0.000 0.000 0.000; O -1.257 3.815 0.581; Si 0.052 3.123 -0.096; O 0.384 1.650 0.528; O 1.346 4.066 0.202; O -0.176 2.811 -1.696; O -1.629 -0.371 0.569; Si -2.842 0.426 1.295; O -2.338 0.821 2.794; O -4.102 -0.607 1.241; O -3.198 1.852 0.549; O 1.016 -1.201 0.782; O 0.097 -0.092 -1.762; H 1.245 5.029 0.235; H -4.954 -0.337 1.615; H -3.667 1.837 -0.301; H -0.550 3.488 -2.280; H -2.870 1.414 3.345; H -0.021 0.805 -2.135; H 1.928 -1.203 0.446; H -2.069 3.258 0.589", "its_clusters_with_outer_waters": [{"hydrogen_bonds_given_to_the_outer_waters": 7, "hydrogen_bonds_taken_from_them": 4, "ωB97M-V_charge_on_them_e": 0.39, "B3LYP-D4_bonds_to_the_centre_Å": {"O of H₃SiO₄": [1.76, 1.767], "OH": [1.753, 1.772]}, "ωB97M-V_chemical_potential_less_that_with_no_outer_waters_kJ_per_mol": -6.4}], "the_first_cluster's_B3LYP-D4_atoms_Å": "Ge 0.000 0.000 0.000; O -2.083 3.356 -0.679; Si -0.591 2.912 -1.156; O 0.017 1.760 -0.164; O 0.377 4.228 -1.050; O -0.670 2.361 -2.696; O -1.610 -0.546 0.455; Si -3.143 -0.418 -0.079; O -4.091 -0.353 1.250; O -3.448 -1.728 -1.008; O -3.358 0.955 -0.952; O 1.005 -0.486 1.351; O 0.429 -0.725 -1.559; H 1.341 3.996 -1.131; H -4.265 -1.687 -1.558; H -3.478 0.847 -1.941; H 0.086 2.556 -3.321; H -5.051 -0.321 1.013; H 1.192 -0.228 -1.962; H 1.992 -0.294 1.241; H -2.718 2.599 -0.684; O 2.544 0.721 -2.474; H 3.313 0.188 -2.155; H 2.605 0.713 -3.442; O 2.864 3.235 -1.397; H 2.772 2.352 -1.837; H 3.486 3.741 -1.941; O 3.560 0.031 1.171; H 3.614 1.019 1.191; H 3.939 -0.239 0.307; O -6.592 -0.340 0.091; H -6.381 -0.525 -0.852; H -7.006 0.537 0.087; O -2.831 3.020 -4.289; H -2.496 3.129 -5.192; H -2.030 2.862 -3.736; O -3.668 0.521 -3.551; H -2.848 -0.021 -3.671; H -3.466 1.402 -3.950; O 1.205 3.140 -4.416; H 1.082 4.097 -4.197; H 2.098 2.928 -4.104; O 0.345 -2.824 2.695; H 0.615 -2.007 2.218; H 1.178 -3.239 2.961; O -5.667 -1.032 -2.476; H -6.164 -1.593 -3.089; H -5.120 -0.429 -3.031; O 0.532 5.647 -3.506; H 0.429 5.318 -2.587; H 1.197 6.349 -3.450; O -1.390 -0.997 -3.675; H -0.845 -0.804 -4.452; H -0.786 -0.872 -2.907; O 3.524 2.764 1.227; H 3.340 2.996 0.285; H 4.374 3.181 1.431; O 4.550 -0.747 -1.351; H 5.469 -0.503 -1.547; H 4.501 -1.703 -1.514"}, {"species": "[Ge(H₃SiO₄)₂(OH)₃]⁻", "spin": "singlet", "coordination_number": 5, "shape": "trigonal bipyramidal", "opposite_each_other": ["O of H₃SiO₄ and OH"], "bonds_to_the_centre": [{"donor": "O of H₃SiO₄", "B3LYP-D4_lengths_Å": [1.818, 1.89], "ωB97M-V_bond_orders": [0.63, 0.55]}, {"donor": "OH", "B3LYP-D4_lengths_Å": [1.81, 1.826, 1.903], "ωB97M-V_bond_orders": [0.72, 0.67, 0.57]}], "ωB97M-V_charges_e": {"Ge": 1.73, "H₃SiO₄, on average": -0.65, "OH, on average": -0.48}, "the_ligands'_movable_protons_are_on": {"O": 6}, "most_positive_proton": {"on": "O", "ωB97M-V_charge_e": 0.421, "B3LYP-D4_bond_length_Å": 0.969}, "ωB97M-V_levels_eV": {"highest filled": -10.774, "lowest empty": 0.509}, "ωB97M-V_dipole_D": 1.71, "ωB97M-V_SMD_solvation_energy_kJ_per_mol": -302.7, "CCSD_T1_diagnostic": 0.0126, "B3LYP-D4_zero_point_energy_kJ_per_mol": 360.3, "symmetry_number": 1, "searched": {"relaxations by the learned potential": 308, "constitutions ranked by DFT": 26, "forms that DFT began to relax": 9}, "other_forms": [{"form": "[Ge(H₂SiO₄)(H₃SiO₄)(OH)₂]⁻", "spin": "singlet", "shape": "tetrahedral", "donors": {"O of H₃SiO₄": 1, "O of H₂SiO₄": 1, "OH": 2}, "the_ligands'_movable_protons_are_on": {"O": 5}, "free_energy_above_it_with_no_outer_waters_kJ_per_mol": {"ωB97M-V": 5.0, "PBE0-D3(BJ)": -0.7, "r²SCAN-D4": 6.1, "LC-ωPBE-D3(BJ)": -1.2}}, {"form": "[GeO(H₃SiO₄)₂(OH)]⁻", "spin": "singlet", "shape": "tetrahedral", "donors": {"O of H₃SiO₄": 2, "O": 1, "OH": 1}, "the_ligands'_movable_protons_are_on": {"O": 6}, "free_energy_above_it_with_no_outer_waters_kJ_per_mol": {"ωB97M-V": 11.9, "PBE0-D3(BJ)": 4.5, "r²SCAN-D4": 11.0, "LC-ωPBE-D3(BJ)": 6.9}}], "B3LYP-D4_harmonic_wavenumbers_cm⁻¹": "12 30 37 47 100 112 148 169 179 184 198 222 229 239 248 272 278 287 300 308 314 323 346 348 370 386 394 400 409 417 469 517 547 588 608 649 778 779 790 816 819 838 846 869 878 891 916 930 935 937 981 1021 1106 1173 3167 3458 3786 3795 3799 3809 3812 3813 3815", "B3LYP-D4_atoms_Å": "Ge 0.000 0.000 0.000; O -3.103 2.541 0.008; Si -3.026 0.912 0.239; O -1.692 0.408 -0.524; O -4.390 0.210 -0.352; O -2.965 0.504 1.821; O 1.151 3.130 -1.295; Si 0.790 1.963 -2.400; O 0.681 0.530 -1.682; O -0.626 2.287 -3.174; O 1.928 1.999 -3.593; O -0.535 -0.555 1.740; O 0.904 1.388 0.768; O 0.600 -1.678 -0.317; H -4.704 0.489 -1.226; H 2.859 1.981 -3.327; H -0.671 3.081 -3.728; H -2.087 0.067 2.018; H 0.752 1.399 1.725; H -0.610 -1.520 1.775; H -3.899 3.008 0.303; H 1.113 2.765 -0.380; H 0.993 -1.706 -1.204", "forms_compared_with_outer_waters": {"about": "Each is from its own search, and as DFT left it. Their free energies are by ωB97M-V and the learned potential's vibrations, and are unsure by about 10 kJ/mol. ", "forms": [{"form": "[Ge(H₃SiO₄)₂(OH)₃(H₂O)]⁻", "spin": "singlet", "shape": "octahedral", "donors": {"O of H₃SiO₄": 2, "OH": 3, "H₂O": 1}, "the_ligands'_movable_protons_are_on": {"O": 6}, "free_energy_kJ_per_mol": 0}, {"form": "[Ge(H₃SiO₄)₂(OH)₃]⁻", "spin": "singlet", "shape": "trigonal bipyramidal", "donors": {"O of H₃SiO₄": 2, "OH": 3}, "the_ligands'_movable_protons_are_on": {"O": 6}, "free_energy_kJ_per_mol": 8}]}, "its_clusters_with_outer_waters": [{"its_form_in_this_cluster": {"form": "[Ge(H₃SiO₄)₂(OH)₃(H₂O)]⁻", "spin": "singlet", "shape": "octahedral", "donors": {"O of H₃SiO₄": 2, "OH": 3, "H₂O": 1}, "the_ligands'_movable_protons_are_on": {"O": 6}}, "hydrogen_bonds_given_to_the_outer_waters": 7, "hydrogen_bonds_taken_from_them": 7, "ωB97M-V_charge_on_them_e": 0.0, "B3LYP-D4_bonds_to_the_centre_Å": {"O of H₃SiO₄": [1.872, 1.901], "OH": [1.867, 1.876, 1.891], "H₂O": [2.122]}, "ωB97M-V_chemical_potential_less_that_with_no_outer_waters_kJ_per_mol": -1.2}], "the_first_cluster's_B3LYP-D4_atoms_Å": "Ge 0.000 0.000 0.000; O 0.338 -3.420 2.463; Si -0.159 -3.079 0.928; O 0.608 -1.759 0.386; O -1.782 -2.891 0.838; O 0.201 -4.378 -0.012; O 1.383 -1.309 -3.116; Si -0.215 -1.636 -2.783; O -0.672 -0.600 -1.641; O -1.114 -1.403 -4.132; O -0.406 -3.231 -2.486; O -0.266 1.801 -0.413; O -1.694 -0.253 0.767; O 0.921 0.524 1.566; O 1.894 0.184 -0.940; H 0.446 -2.610 3.029; H -1.992 -1.915 0.804; H 1.132 -4.732 0.057; H 2.090 -2.010 -3.009; H -1.208 -0.461 -4.415; H -0.093 -3.656 -1.657; H -0.968 1.917 -1.092; H -1.759 0.032 1.705; H 0.782 1.469 1.728; H 1.863 -0.300 -1.802; H 2.083 1.132 -1.158; O 0.479 -1.010 3.689; H 1.127 -0.837 4.388; H 0.726 -0.412 2.924; O 1.652 1.134 -4.445; H 1.688 0.238 -4.041; H 2.093 1.043 -5.303; O -2.019 0.182 3.530; H -1.948 1.095 3.846; H -1.157 -0.234 3.762; O -2.290 2.243 -2.313; H -1.916 1.880 -3.145; H -2.860 1.535 -1.933; O 1.967 2.869 -1.332; H 1.050 2.627 -1.010; H 1.865 3.056 -2.278; O 2.126 -5.429 3.035; H 2.790 -5.092 3.654; H 1.483 -4.688 2.919; O 2.768 -5.132 0.350; H 2.680 -5.326 1.313; H 3.110 -4.210 0.319; O 3.308 -3.029 -2.554; H 3.421 -2.772 -1.604; H 4.150 -2.816 -2.982; O 3.585 -0.191 1.827; H 2.647 0.098 1.697; H 4.118 0.535 1.472; O 3.218 -2.405 0.104; H 2.261 -2.144 0.133; H 3.633 -1.711 0.659; O -1.074 1.284 -4.661; H -0.085 1.350 -4.658; H -1.363 1.638 -5.515; O -3.718 0.295 -0.930; H -4.456 0.673 -0.431; H -3.011 0.110 -0.254"}], "run_times": ["a search by a learned potential (OrbMol-v2, with a cheap continuum), with single points and forces by B3LYP-D4 in C-PCM water in PySCF, 2 runs (26 to 27 atoms): 659 to 773 s each on 16 vCPUs (AMD EPYC).", "relaxation of the likeliest forms by B3LYP-D4 in C-PCM water, in PySCF, 2 runs (26 to 27 atoms): 931 to 1,427 s each on 16 vCPUs (AMD EPYC).", "a search by a learned potential (OrbMol-v2, with a cheap continuum), with single points by B3LYP-D4 in C-PCM water in PySCF (3 atoms): 18 s on 8 vCPUs (AMD EPYC).", "relaxation of the likeliest forms by B3LYP-D4 in C-PCM water, in PySCF (3 atoms): 17 s on 4 vCPUs (AMD EPYC).", "vibrations by B3LYP-D4 in C-PCM water, in PySCF (3 atoms): 5 s on 4 vCPUs (AMD EPYC).", "def2-TZVPD single points in PySCF, in four functionals in SMD water, and in ωB97M-V also in C-PCM and a vacuum, 3 runs (3 to 20 atoms): 11 to 994 s each on 4 vCPUs (AMD EPYC).", "def2-TZVPD single points in PySCF, in four functionals in SMD water, and in ωB97M-V also in C-PCM and a vacuum, 6 runs (21 to 27 atoms): 510 to 1,023 s each on 8 vCPUs (AMD EPYC, Intel Xeon).", "vibrations by B3LYP-D4 in C-PCM water, in PySCF, 4 runs (20 to 23 atoms): 589 to 1,175 s each on 16 vCPUs (AMD EPYC, Intel Xeon).", "a search for forms with more bound waters by a learned potential (OrbMol-v2, with a cheap continuum), with single points by B3LYP-D4 in C-PCM water in PySCF, 2 runs (26 to 27 atoms): 103 to 158 s each on 8 vCPUs (AMD EPYC, Intel Xeon).", "a search of outer waters by a learned potential (OrbMol-v2, with a cheap continuum), 4 runs (57 to 62 atoms): 968 to 1,331 s each on 32 vCPUs (AMD EPYC).", "relaxation with outer waters by B3LYP-D4 in C-PCM water, in PySCF, 4 runs (57 to 62 atoms): 742 to 1,234 s each on 32 vCPUs (AMD EPYC, Intel Xeon).", "def2-TZVPD single points in PySCF, in three functionals in SMD water, 4 runs (57 to 62 atoms): 1,080 to 1,284 s each on 32 vCPUs (AMD EPYC, Intel Xeon).", "vibrations with outer waters by B3LYP-D4 in C-PCM water, in PySCF, 8 runs (60 to 62 atoms): 2,566 to 6,279 s each on 32 vCPUs (AMD EPYC, Intel Xeon)."]}